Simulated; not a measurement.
{"series": "Ions by the loss of NCMe from In(NCMe)X3, in the gas", "what_changes": "the ligand X", "about": "These values are gathered from the members' own records, and the series may have further members that aren't given here. A pair of members is compared in the methods that have both. The methods disagree on it if two put it in opposite orders, each by more than any stated margin, and it's otherwise too close to tell if one is within that margin. Signs are counted likewise. A percentage is null where the mean size is within the margin. Agreement between methods doesn't show that they're right.", "quantities": [{"quantity": "the threshold at 0 K of dissociative ionisation, in eV", "methods_and_checks": ["A threshold is the least energy that an electron has to bring for the parts at rest, with no barrier or resonance calculated, and a negative one means that the step gives out energy. Single points in PySCF, in a triple-zeta basis with diffuse functions (quadruple zeta for CCSD(T)), on ωB97X-D3(BJ) structures, with a shared spin–orbit shift and, unless the value is vertical, zero-point energy. A member may never have been made. Each ion has the lowest form that any start reached. Other isomers weren't searched for, and may lie lower. The check that follows covers only the members that are marked as within it. On 16 measured thresholds of dissociative ionisation (of halomethanes, three hydrides and three carbonyls), ωB97M-V is off by a mean of 0.25 eV (2.1%), which passes the limit of 3% that was set beforehand, as do its trends."], "members": [{"member": "e⁻ + InH3(NCMe) → InH3⁺ (as loosely held pieces) + MeCN + 2 e⁻ (X = H)", "note": "InH3⁺ has 1 stretched or broken In–H bond (2.45 Å). Without the long bond, its pieces are InH2 (Hirshfeld charge +0.85) and H (Hirshfeld charge +0.15). So this value isn't comparable with an intact ion's.", "ωB97M-V": 10.18, "PBE0-D3(BJ)": 9.99, "r²SCAN-D4": 10.07, "B2GP-PLYP-D3(BJ)": 10.04, "CCSD(T)": 10.16}, {"member": "e⁻ + InMe3(NCMe) → InMe3⁺ + MeCN + 2 e⁻ (X = Me)", "ωB97M-V": 8.52, "PBE0-D3(BJ)": 8.33, "r²SCAN-D4": 8.25, "B2GP-PLYP-D3(BJ)": 8.43, "CCSD(T)": 8.57}, {"member": "e⁻ + InF3(NCMe) → InF3⁺ + MeCN + 2 e⁻ (X = F)", "ωB97M-V": 14.06, "PBE0-D3(BJ)": 13.87, "r²SCAN-D4": 13.7, "B2GP-PLYP-D3(BJ)": 14.33, "CCSD(T)": 14.38}, {"member": "e⁻ + InCl3(NCMe) → InCl3⁺ + MeCN + 2 e⁻ (X = Cl)", "ωB97M-V": 11.95, "PBE0-D3(BJ)": 11.74, "r²SCAN-D4": 11.72, "B2GP-PLYP-D3(BJ)": 11.98, "CCSD(T)": 12.06}, {"member": "e⁻ + InBr3(NCMe) → InBr3⁺ + MeCN + 2 e⁻ (X = Br)", "ωB97M-V": 11.04, "PBE0-D3(BJ)": 10.85, "r²SCAN-D4": 10.87, "B2GP-PLYP-D3(BJ)": 11.04, "CCSD(T)": 11.14}], "agreement": {"margin": 0.05, "all methods": {"on_each_member's_sign": {"agree": 5, "disagree": 0}, "on_each_pair's_order": {"agree": 10, "disagree": 0}}, "PBE0-D3(BJ) against ωB97M-V": {"on_each_member's_sign": {"agree": 5, "disagree": 0}, "on_each_pair's_order": {"agree": 10, "disagree": 0}, "mean_difference": -0.194, "mean_absolute_difference_as_percent_of_the_mean_size": 1.7, "mean_absolute_difference_in_changes_between_members_as_percent_of_their_mean_size": 0.3}, "r²SCAN-D4 against ωB97M-V": {"on_each_member's_sign": {"agree": 5, "disagree": 0}, "on_each_pair's_order": {"agree": 10, "disagree": 0}, "mean_difference": -0.228, "mean_absolute_difference_as_percent_of_the_mean_size": 2.0, "mean_absolute_difference_in_changes_between_members_as_percent_of_their_mean_size": 4.7}, "B2GP-PLYP-D3(BJ) against ωB97M-V": {"on_each_member's_sign": {"agree": 5, "disagree": 0}, "on_each_pair's_order": {"agree": 10, "disagree": 0}, "mean_difference": 0.014, "mean_absolute_difference_as_percent_of_the_mean_size": 1.0, "mean_absolute_difference_in_changes_between_members_as_percent_of_their_mean_size": 7.3}, "CCSD(T) against ωB97M-V": {"on_each_member's_sign": {"agree": 5, "disagree": 0}, "on_each_pair's_order": {"agree": 10, "disagree": 0}, "mean_difference": 0.112, "mean_absolute_difference_as_percent_of_the_mean_size": 1.1, "mean_absolute_difference_in_changes_between_members_as_percent_of_their_mean_size": 5.8}}}, {"quantity": "the threshold at 0 K of dissociative attachment, with the electron on what remains, in eV", "methods_and_checks": ["A threshold is the least energy that an electron has to bring for the parts at rest, with no barrier or resonance calculated, and a negative one means that the step gives out energy. Single points in PySCF, in a triple-zeta basis with diffuse functions (quadruple zeta for CCSD(T)), on ωB97X-D3(BJ) structures, with a shared spin–orbit shift and, unless the value is vertical, zero-point energy. A member may never have been made. Each ion has the lowest form that any start reached. Other isomers weren't searched for, and may lie lower. Thresholds of attachment aren't checked against measurements."], "members": [{"member": "e⁻ + InH3(NCMe) → InH3⁻ + MeCN (X = H)", "ωB97M-V": 0.02, "PBE0-D3(BJ)": -0.05, "r²SCAN-D4": -0.1, "B2GP-PLYP-D3(BJ)": 0.09, "CCSD(T)": -0.02}, {"member": "e⁻ + InMe3(NCMe) → InMe3⁻ + MeCN (X = Me)", "ωB97M-V": 0.25, "PBE0-D3(BJ)": 0.19, "r²SCAN-D4": 0.13, "B2GP-PLYP-D3(BJ)": 0.28, "CCSD(T)": 0.2}, {"member": "e⁻ + InF3(NCMe) → InF3⁻ + MeCN (X = F)", "ωB97M-V": -1.35, "PBE0-D3(BJ)": -1.38, "r²SCAN-D4": -1.42, "B2GP-PLYP-D3(BJ)": -1.32, "CCSD(T)": -1.31}, {"member": "e⁻ + InCl3(NCMe) → InCl3⁻ + MeCN (X = Cl)", "ωB97M-V": -1.49, "PBE0-D3(BJ)": -1.53, "r²SCAN-D4": -1.59, "B2GP-PLYP-D3(BJ)": -1.45, "CCSD(T)": -1.46}, {"member": "e⁻ + InBr3(NCMe) → InBr3⁻ + MeCN (X = Br)", "ωB97M-V": -1.57, "PBE0-D3(BJ)": -1.62, "r²SCAN-D4": -1.67, "B2GP-PLYP-D3(BJ)": -1.52, "CCSD(T)": -1.56}], "agreement": {"margin": 0.05, "all methods": {"on_each_member's_sign": {"agree": 4, "disagree": 1}, "on_each_pair's_order": {"agree": 10, "disagree": 0}}, "PBE0-D3(BJ) against ωB97M-V": {"on_each_member's_sign": {"agree": 4, "disagree": 0, "too_close_to_tell": 1}, "on_each_pair's_order": {"agree": 10, "disagree": 0}, "mean_difference": -0.05, "mean_absolute_difference_as_percent_of_the_mean_size": 5.3, "mean_absolute_difference_in_changes_between_members_as_percent_of_their_mean_size": 1.9}, "r²SCAN-D4 against ωB97M-V": {"on_each_member's_sign": {"agree": 4, "disagree": 0, "too_close_to_tell": 1}, "on_each_pair's_order": {"agree": 10, "disagree": 0}, "mean_difference": -0.102, "mean_absolute_difference_as_percent_of_the_mean_size": 10.9, "mean_absolute_difference_in_changes_between_members_as_percent_of_their_mean_size": 2.3}, "B2GP-PLYP-D3(BJ) against ωB97M-V": {"on_each_member's_sign": {"agree": 4, "disagree": 0, "too_close_to_tell": 1}, "on_each_pair's_order": {"agree": 10, "disagree": 0}, "mean_difference": 0.044, "mean_absolute_difference_as_percent_of_the_mean_size": 4.7, "mean_absolute_difference_in_changes_between_members_as_percent_of_their_mean_size": 1.9}, "CCSD(T) against ωB97M-V": {"on_each_member's_sign": {"agree": 4, "disagree": 0, "too_close_to_tell": 1}, "on_each_pair's_order": {"agree": 10, "disagree": 0}, "mean_difference": -0.002, "mean_absolute_difference_as_percent_of_the_mean_size": 3.6, "mean_absolute_difference_in_changes_between_members_as_percent_of_their_mean_size": 4.9}}}]}